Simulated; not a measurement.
{"material": "amorphous Ti₀.₇Hf₀.₃O₂ on Si", "family": "amorphous insulators on silicon, germanium and other cubic channels", "design": {"channel": "Si", "host": "Ti", "guest": "Hf", "share": 0.3, "nitrogen": 0}, "what": "one periodic stack of amorphous Ti₀.₇Hf₀.₃O₂ and Si(001), with two interfaces", "formula": "Hf11Ti26O90Si88", "method": "A stack is periodic, with two abrupt interfaces on Si(001), and has no native oxide, interlayer, hydrogen or fixed charge. The insulator has just enough extra anions to take the electrons of the faces' cut bonds. The insulator was melted and quenched between the faces by the learned potential PET-MAD, with every mass set to 25 u, under restraints that keep the channel whole, its back bonds free of anions, the anions apart and the film unpolarised. Then r²SCAN relaxed it for up to about eight steps at one k-point, with the channel's inner planes held, and lined up the two sides by the potentials at their atoms. The insulator's edges are medians over 6 cells of the glass alone, which PET-MAD quenched and r²SCAN relaxed. They are from PBE0 with 1/ε∞ of exact exchange, in one snapshot of PET-MAD's zero-point and 300 K vibrations. The channel's edges are HSE06's at r²SCAN's lattice, with the valence edge raised as spin–orbit coupling raises r²SCAN's. The code is our DFT code, but for the channel's lattice and spin–orbit shift and the glass's ε∞, which are VASP's.", "check_against_measurements": {"summary": "This method failed its check, against internal photoemission from one group on 12 channels and photoemission from seven groups on silicon. Between channels, a change in the insulator's conduction edge over the channel's valence edge was 0.68 eV off (root mean square), where 0.5 was allowed and predicting no change gives 0.70. A change of insulator was 0.69 eV off for electrons, against 0.64, and 0.87 for holes, against 0.92. Without silica, both were about twice as far off as predicting no change. Against internal photoemission, the conduction edges of insulators other than silica lay 0.5 eV too low on silicon, on average, and 0.5 eV too high on germanium. Barriers for holes were 0.7 eV too high on average, and Al₂O₃'s and HfO₂'s on silicon 0.9 to 2.3 eV too high. Nine of the alloy channels weren't compared, SiGe among them. The channel's gap, which the barrier for electrons subtracts, is unchecked, as are the density, the permittivity and the bonds.", "properties": {}}, "caveats": ["The potential feels no long-range field, and it sets where the ions near the interface end up, and so the interface's dipole. Melting eight pairs again in r²SCAN moved their mean barriers by up to 0.7 eV, and the standard errors leave that out.", "A stack has a gap if r²SCAN gives it over 0.3 eV at its one k-point. The others are averaged in, and the mean is unsound if they are the majority.", "By our own rule, a cell is partly crystallised if its cations' strongest Bragg peak is over half a perfect crystal's. Glassy ones have 0.15 to 0.4 of it, and some lie between.", "The hybrid's gaps of these glasses can miss those of real films by about 2 eV either way. Silica's is 9.9 eV against a measured 8.9 (Afanas'ev and Stesmans, 2000)."], "against_photoemission": "This very pair wasn't compared. In the check's TiO₂ on Si, the barrier for holes is 1.13 eV above one group's measured value. This design may miss by another amount.", "this_stack": {"electron_barrier_ev": 0.368, "hole_barrier_ev": 3.432, "r2scan_gap_at_one_k_point_ev": 0.473}, "mean_of_all_stacks": {"electron_barrier_ev": 0.299, "hole_barrier_ev": 3.501, "percent_with_a_gap": 60.0}, "partly_crystallised": false, "strongest_bragg_peak_of_the_cations": 0.199, "mean_atom_of_the_channel_faces": {"bonds_to_insulator_anions": 2.0, "bonds_to_insulator_cations": 0.0, "bonds_along_the_face": 0.0, "share_with_under_four_bonds": 0.062}, "largest_force_left_ev_angstrom": 0.129, "quench_ps": 14.7, "structure_from_learned_potential": {"lattice_angstrom": [[10.88, 0.0, 0.0], [0.0, 10.88, 0.0], [0.0, 0.0, 29.934]], "sites_fractional": [["Si", 0.0218, 0.0172, 0.4529], ["Si", 0.2226, 0.2295, 0.4559], ["Si", 0.0151, 0.5208, 0.457], ["Si", 0.2234, 0.7269, 0.4573], ["Si", 0.514, 0.0249, 0.4547], ["Si", 0.7346, 0.2174, 0.4591], ["Si", 0.5259, 0.5058, 0.4531], ["Si", 0.7177, 0.7238, 0.4518], ["Si", 0.1195, 0.3756, 0.4109], ["Si", 0.372, 0.1304, 0.4097], ["Si", 0.1279, 0.8723, 0.4091], ["Si", 0.3717, 0.6178, 0.4127], ["Si", 0.635, 0.3657, 0.4099], ["Si", 0.8737, 0.1197, 0.4095], ["Si", 0.6154, 0.8741, 0.4096], ["Si", 0.8729, 0.6242, 0.4098], ["Si", 0.9961, 0.2501, 0.3645], ["Si", 0.2523, 0.9992, 0.364], ["Si", 0.998, 0.7506, 0.3641], ["Si", 0.2485, 0.4966, 0.3648], ["Si", 0.5, 0.2515, 0.364], ["Si", 0.7475, 0.9956, 0.3642], ["Si", 0.4923, 0.7467, 0.3647], ["Si", 0.7523, 0.4968, 0.3638], ["Si", 0.125, 0.125, 0.318], ["Si", 0.375, 0.375, 0.318], ["Si", 0.125, 0.625, 0.318], ["Si", 0.375, 0.875, 0.318], ["Si", 0.625, 0.125, 0.318], ["Si", 0.875, 0.375, 0.318], ["Si", 0.625, 0.625, 0.318], ["Si", 0.875, 0.875, 0.318], ["Si", 0.0, 0.0, 0.2726], ["Si", 0.25, 0.25, 0.2726], ["Si", 0.0, 0.5, 0.2726], ["Si", 0.25, 0.75, 0.2726], ["Si", 0.5, 0.0, 0.2726], ["Si", 0.75, 0.25, 0.2726], ["Si", 0.5, 0.5, 0.2726], ["Si", 0.75, 0.75, 0.2726], ["Si", 0.125, 0.375, 0.2272], ["Si", 0.375, 0.125, 0.2272], ["Si", 0.125, 0.875, 0.2272], ["Si", 0.375, 0.625, 0.2272], ["Si", 0.625, 0.375, 0.2272], ["Si", 0.875, 0.125, 0.2272], ["Si", 0.625, 0.875, 0.2272], ["Si", 0.875, 0.625, 0.2272], ["Si", 0.0, 0.25, 0.1817], ["Si", 0.25, 0.0, 0.1817], ["Si", 0.0, 0.75, 0.1817], ["Si", 0.25, 0.5, 0.1817], ["Si", 0.5, 0.25, 0.1817], ["Si", 0.75, 0.0, 0.1817], ["Si", 0.5, 0.75, 0.1817], ["Si", 0.75, 0.5, 0.1817], ["Si", 0.125, 0.125, 0.1363], ["Si", 0.375, 0.375, 0.1363], ["Si", 0.125, 0.625, 0.1363], ["Si", 0.375, 0.875, 0.1363], ["Si", 0.625, 0.125, 0.1363], ["Si", 0.875, 0.375, 0.1363], ["Si", 0.625, 0.625, 0.1363], ["Si", 0.875, 0.875, 0.1363], ["Si", 0.0006, 0.9965, 0.092], ["Si", 0.2504, 0.2478, 0.0938], ["Si", 0.9951, 0.5071, 0.0875], ["Si", 0.2471, 0.7466, 0.0893], ["Si", 0.5089, 0.9951, 0.0912], ["Si", 0.7453, 0.2502, 0.0918], ["Si", 0.4946, 0.5073, 0.089], ["Si", 0.7528, 0.7451, 0.0852], ["Si", 0.1265, 0.3707, 0.0494], ["Si", 0.3787, 0.1231, 0.0517], ["Si", 0.1196, 0.8719, 0.045], ["Si", 0.3643, 0.624, 0.0395], ["Si", 0.6187, 0.3755, 0.0465], ["Si", 0.8609, 0.1088, 0.0497], ["Si", 0.6231, 0.8718, 0.0402], ["Si", 0.8782, 0.6277, 0.0315], ["Si", 0.977, 0.2529, 0.0146], ["Si", 0.266, 0.9899, 0.0079], ["Si", 0.9952, 0.7899, 0.9852], ["Si", 0.2589, 0.4624, 0.9972], ["Si", 0.4743, 0.2643, 0.0048], ["Si", 0.7667, 0.9799, 0.9936], ["Si", 0.465, 0.7798, 0.9959], ["Si", 0.7569, 0.4603, 0.9946], ["Hf", 0.9063, 0.2452, 0.8308], ["Hf", 0.0547, 0.0076, 0.7818], ["O", 0.0302, 0.4631, 0.5934], ["O", 0.7341, 0.6441, 0.8026], ["O", 0.5083, 0.0355, 0.8861], ["O", 0.6146, 0.0266, 0.6367], ["O", 0.2359, 0.216, 0.7274], ["O", 0.2079, 0.6609, 0.7408], ["O", 0.3627, 0.8889, 0.9873], ["O", 0.1036, 0.9694, 0.6497], ["Ti", 0.7084, 0.0418, 0.7803], ["Ti", 0.6096, 0.1416, 0.9128], ["O", 0.9414, 0.7023, 0.8645], ["Ti", 0.888, 0.3208, 0.9286], ["O", 0.7994, 0.2573, 0.5056], ["O", 0.2085, 0.4359, 0.6659], ["Ti", 0.235, 0.2743, 0.792], ["O", 0.9663, 0.8477, 0.749], ["O", 0.2491, 0.262, 0.9094], ["O", 0.9954, 0.2065, 0.9622], ["O", 0.8274, 0.152, 0.6484], ["Hf", 0.8793, 0.7635, 0.8014], ["O", 0.0711, 0.7828, 0.9385], ["O", 0.1839, 0.9279, 0.7311], ["O", 0.4224, 0.9799, 0.5915], ["O", 0.9874, 0.3262, 0.6715], ["O", 0.3566, 0.0436, 0.6764], ["Ti", 0.023, 0.8554, 0.6883], ["O", 0.6217, 0.3985, 0.8087], ["O", 0.1845, 0.1805, 0.6352], ["O", 0.119, 0.6242, 0.4706], ["Ti", 0.3503, 0.3504, 0.7077], ["O", 0.4817, 0.6892, 0.8202], ["O", 0.873, 0.8875, 0.6664], ["O", 0.0269, 0.2314, 0.578], ["O", 0.7735, 0.2362, 0.8878], ["O", 0.8605, 0.0807, 0.8056], ["Hf", 0.2958, 0.8144, 0.772], ["O", 0.8778, 0.8847, 0.9799], ["O", 0.9867, 0.8979, 0.8318], ["O", 0.1766, 0.6666, 0.5878], ["Ti", 0.5163, 0.6381, 0.6858], ["O", 0.3534, 0.6678, 0.6482], ["O", 0.1869, 0.4739, 0.9509], ["O", 0.7792, 0.3917, 0.5947], ["O", 0.6255, 0.6015, 0.7341], ["Ti", 0.3389, 0.9103, 0.5402], ["O", 0.2693, 0.7895, 0.5035], ["O", 0.964, 0.9539, 0.4965], ["Ti", 0.7934, 0.0024, 0.6315], ["O", 0.5399, 0.2943, 0.8791], ["O", 0.4163, 0.3176, 0.7634], ["O", 0.2149, 0.9483, 0.8143], ["Ti", 0.0876, 0.0676, 0.5949], ["O", 0.5321, 0.1973, 0.9617], ["O", 0.1892, 0.7151, 0.8197], ["O", 0.4924, 0.429, 0.4981], ["O", 0.1957, 0.9974, 0.558], ["Ti", 0.584, 0.733, 0.7774], ["Hf", 0.1258, 0.8371, 0.8744], ["Hf", 0.8683, 0.8628, 0.5418], ["O", 0.5677, 0.7791, 0.6526], ["O", 0.6197, 0.6171, 0.4666], ["Hf", 0.749, 0.4758, 0.7702], ["O", 0.9602, 0.5936, 0.7824], ["O", 0.7652, 0.783, 0.4974], ["O", 0.3449, 0.4783, 0.5723], ["Ti", 0.7521, 0.474, 0.647], ["O", 0.8662, 0.5923, 0.644], ["O", 0.73, 0.1033, 0.7275], ["Ti", 0.3317, 0.6405, 0.5863], ["O", 0.7605, 0.3987, 0.704], ["O", 0.9436, 0.4827, 0.9255], ["O", 0.2018, 0.0807, 0.9727], ["O", 0.5996, 0.1436, 0.8073], ["O", 0.1205, 0.1239, 0.4686], ["O", 0.9588, 0.4615, 0.5018], ["Ti", 0.4885, 0.2672, 0.8173], ["Ti", 0.126, 0.5712, 0.7893], ["O", 0.8703, 0.3218, 0.7714], ["O", 0.5963, 0.5372, 0.6472], ["Ti", 0.5574, 0.8692, 0.6046], ["Hf", 0.8713, 0.2218, 0.7095], ["Ti", 0.3781, 0.9898, 0.846], ["O", 0.3105, 0.3697, 0.836], ["O", 0.7177, 0.0459, 0.9485], ["Ti", 0.2053, 0.0774, 0.69], ["O", 0.5111, 0.7321, 0.9481], ["O", 0.1295, 0.0156, 0.8914], ["Hf", 0.9036, 0.3486, 0.5498], ["O", 0.8702, 0.3542, 0.9969], ["O", 0.3755, 0.3687, 0.9899], ["O", 0.9464, 0.7214, 0.5687], ["O", 0.0803, 0.7019, 0.6672], ["O", 0.7093, 0.8666, 0.7853], ["O", 0.0081, 0.2731, 0.8863], ["O", 0.2751, 0.2834, 0.5028], ["Ti", 0.2356, 0.4254, 0.89], ["O", 0.439, 0.7694, 0.5669], ["O", 0.0858, 0.1887, 0.8075], ["O", 0.4375, 0.9803, 0.4989], ["Ti", 0.9513, 0.5399, 0.8701], ["Ti", 0.2389, 0.5948, 0.6844], ["O", 0.6242, 0.1183, 0.4712], ["Ti", 0.1335, 0.1535, 0.9231], ["Ti", 0.3953, 0.35, 0.5385], ["O", 0.7157, 0.8901, 0.5814], ["Ti", 0.6585, 0.4192, 0.8755], ["O", 0.3258, 0.8395, 0.8807], ["O", 0.723, 0.4197, 0.942], ["O", 0.4458, 0.9149, 0.8002], ["Ti", 0.0092, 0.6278, 0.611], ["O", 0.1073, 0.4977, 0.8517], ["O", 0.4498, 0.2823, 0.6699], ["Hf", 0.4644, 0.1304, 0.6303], ["O", 0.9264, 0.0015, 0.5868], ["O", 0.1704, 0.4222, 0.7676], ["O", 0.3403, 0.5527, 0.8949], ["O", 0.5961, 0.5609, 0.884], ["Hf", 0.4488, 0.6864, 0.8872], ["O", 0.0077, 0.0987, 0.7236], ["O", 0.3522, 0.1504, 0.8215], ["O", 0.8305, 0.4363, 0.8455], ["Ti", 0.0956, 0.3352, 0.6304], ["O", 0.4536, 0.7594, 0.7351], ["O", 0.4566, 0.2354, 0.5752], ["O", 0.3863, 0.5221, 0.7091]]}, "structure_after_r2scan": {"lattice_angstrom": [[10.88, 0.0, 0.0], [0.0, 10.88, 0.0], [0.0, 0.0, 29.934]], "sites_fractional": [["Si", 0.024, 0.0194, 0.4533], ["Si", 0.2229, 0.2328, 0.454], ["Si", 0.0119, 0.5207, 0.4563], ["Si", 0.2244, 0.7226, 0.4638], ["Si", 0.5107, 0.026, 0.4513], ["Si", 0.7308, 0.216, 0.4579], ["Si", 0.5305, 0.5077, 0.4521], ["Si", 0.7187, 0.727, 0.4511], ["Si", 0.1173, 0.3773, 0.4105], ["Si", 0.3713, 0.1342, 0.4079], ["Si", 0.1331, 0.8712, 0.413], ["Si", 0.3714, 0.6191, 0.4153], ["Si", 0.6362, 0.3665, 0.4092], ["Si", 0.8737, 0.1189, 0.41], ["Si", 0.615, 0.8746, 0.4087], ["Si", 0.8735, 0.6275, 0.4097], ["Si", 0.9954, 0.2495, 0.3642], ["Si", 0.2518, 0.998, 0.3643], ["Si", 0.002, 0.7525, 0.3649], ["Si", 0.2489, 0.4987, 0.3653], ["Si", 0.5016, 0.2533, 0.363], ["Si", 0.7479, 0.9962, 0.3638], ["Si", 0.4914, 0.7457, 0.3649], ["Si", 0.7539, 0.4984, 0.3634], ["Si", 0.125, 0.125, 0.318], ["Si", 0.375, 0.375, 0.318], ["Si", 0.125, 0.625, 0.318], ["Si", 0.375, 0.875, 0.318], ["Si", 0.625, 0.125, 0.318], ["Si", 0.875, 0.375, 0.318], ["Si", 0.625, 0.625, 0.318], ["Si", 0.875, 0.875, 0.318], ["Si", 0.0, 0.0, 0.2726], ["Si", 0.25, 0.25, 0.2726], ["Si", 0.0, 0.5, 0.2726], ["Si", 0.25, 0.75, 0.2726], ["Si", 0.5, 0.0, 0.2726], ["Si", 0.75, 0.25, 0.2726], ["Si", 0.5, 0.5, 0.2726], ["Si", 0.75, 0.75, 0.2726], ["Si", 0.125, 0.375, 0.2272], ["Si", 0.375, 0.125, 0.2272], ["Si", 0.125, 0.875, 0.2272], ["Si", 0.375, 0.625, 0.2272], ["Si", 0.625, 0.375, 0.2272], ["Si", 0.875, 0.125, 0.2272], ["Si", 0.625, 0.875, 0.2272], ["Si", 0.875, 0.625, 0.2272], ["Si", 0.0, 0.25, 0.1817], ["Si", 0.25, 0.0, 0.1817], ["Si", 0.0, 0.75, 0.1817], ["Si", 0.25, 0.5, 0.1817], ["Si", 0.5, 0.25, 0.1817], ["Si", 0.75, 0.0, 0.1817], ["Si", 0.5, 0.75, 0.1817], ["Si", 0.75, 0.5, 0.1817], ["Si", 0.125, 0.125, 0.1363], ["Si", 0.375, 0.375, 0.1363], ["Si", 0.125, 0.625, 0.1363], ["Si", 0.375, 0.875, 0.1363], ["Si", 0.625, 0.125, 0.1363], ["Si", 0.875, 0.375, 0.1363], ["Si", 0.625, 0.625, 0.1363], ["Si", 0.875, 0.875, 0.1363], ["Si", 0.001, 0.9966, 0.0916], ["Si", 0.2506, 0.2492, 0.0934], ["Si", 0.9963, 0.5077, 0.0872], ["Si", 0.247, 0.7487, 0.0893], ["Si", 0.509, 0.997, 0.0912], ["Si", 0.7468, 0.2506, 0.0915], ["Si", 0.4965, 0.5075, 0.0895], ["Si", 0.7542, 0.7472, 0.085], ["Si", 0.1314, 0.3763, 0.0481], ["Si", 0.383, 0.1284, 0.0512], ["Si", 0.1239, 0.8773, 0.0437], ["Si", 0.371, 0.6302, 0.0406], ["Si", 0.6237, 0.3797, 0.0463], ["Si", 0.8659, 0.1135, 0.0487], ["Si", 0.6279, 0.8776, 0.0401], ["Si", 0.8839, 0.6339, 0.0305], ["Si", 0.9821, 0.2588, 0.0139], ["Si", 0.2715, 0.9961, 0.0076], ["Si", 0.0018, 0.7979, 0.9834], ["Si", 0.2694, 0.4728, 0.9985], ["Si", 0.4797, 0.2706, 0.005], ["Si", 0.7732, 0.9849, 0.9934], ["Si", 0.4699, 0.7866, 0.9967], ["Si", 0.7643, 0.4678, 0.9954], ["Hf", 0.9035, 0.2514, 0.831], ["Hf", 0.0586, 0.0146, 0.7838], ["O", 0.0059, 0.4704, 0.5951], ["O", 0.754, 0.6409, 0.7852], ["O", 0.522, 0.0507, 0.8821], ["O", 0.6095, 0.0461, 0.6368], ["O", 0.2382, 0.2257, 0.7289], ["O", 0.2098, 0.6811, 0.7348], ["O", 0.366, 0.8936, 0.9861], ["O", 0.0945, 0.9819, 0.6502], ["Ti", 0.7067, 0.0485, 0.7836], ["Ti", 0.6209, 0.1523, 0.9131], ["O", 0.8894, 0.6992, 0.8668], ["Ti", 0.898, 0.336, 0.9274], ["O", 0.7936, 0.256, 0.5051], ["O", 0.1947, 0.4525, 0.6623], ["Ti", 0.2366, 0.2834, 0.7926], ["O", 0.9623, 0.8655, 0.7509], ["O", 0.252, 0.2823, 0.9113], ["O", 0.0033, 0.2172, 0.961], ["O", 0.8277, 0.1627, 0.6483], ["Hf", 0.8803, 0.7709, 0.8036], ["O", 0.0776, 0.7948, 0.9352], ["O", 0.1823, 0.9436, 0.7303], ["O", 0.4259, 0.0115, 0.5857], ["O", 0.9805, 0.3393, 0.6756], ["O", 0.3481, 0.0556, 0.672], ["Ti", 0.0098, 0.8736, 0.6904], ["O", 0.6192, 0.4143, 0.8107], ["O", 0.1705, 0.1933, 0.6363], ["O", 0.1165, 0.6208, 0.4729], ["Ti", 0.3457, 0.3713, 0.7112], ["O", 0.5095, 0.701, 0.8181], ["O", 0.8588, 0.902, 0.6677], ["O", 0.0177, 0.2397, 0.5779], ["O", 0.7767, 0.2417, 0.8882], ["O", 0.8651, 0.0814, 0.8081], ["Hf", 0.3042, 0.8305, 0.7664], ["O", 0.8842, 0.8922, 0.9772], ["O", 0.0095, 0.8873, 0.8334], ["O", 0.1625, 0.6525, 0.6044], ["Ti", 0.5042, 0.6495, 0.6797], ["O", 0.3548, 0.6844, 0.6409], ["O", 0.2074, 0.5, 0.9504], ["O", 0.7616, 0.3931, 0.5922], ["O", 0.6057, 0.5951, 0.7288], ["Ti", 0.3386, 0.9286, 0.5414], ["O", 0.2635, 0.7662, 0.5162], ["O", 0.9663, 0.9586, 0.4979], ["Ti", 0.7877, 0.0153, 0.6309], ["O", 0.5462, 0.3122, 0.8805], ["O", 0.426, 0.3394, 0.7627], ["O", 0.2266, 0.9597, 0.8123], ["Ti", 0.0799, 0.0779, 0.5958], ["O", 0.537, 0.2064, 0.9607], ["O", 0.2283, 0.7259, 0.8172], ["O", 0.5023, 0.4285, 0.4977], ["O", 0.1895, 0.0037, 0.5596], ["Ti", 0.5943, 0.738, 0.7715], ["Hf", 0.1552, 0.8586, 0.8757], ["Hf", 0.8636, 0.8713, 0.5416], ["O", 0.5684, 0.7932, 0.6504], ["O", 0.6231, 0.6188, 0.4668], ["Hf", 0.7236, 0.4718, 0.7616], ["O", 0.9922, 0.6192, 0.7918], ["O", 0.766, 0.7882, 0.4968], ["O", 0.3351, 0.5141, 0.5607], ["Ti", 0.7305, 0.4723, 0.644], ["O", 0.8412, 0.5951, 0.6466], ["O", 0.7327, 0.1011, 0.7298], ["Ti", 0.3071, 0.6671, 0.5766], ["O", 0.7387, 0.3865, 0.6992], ["O", 0.9624, 0.4898, 0.9242], ["O", 0.2086, 0.0866, 0.9712], ["O", 0.6069, 0.1635, 0.807], ["O", 0.1229, 0.1268, 0.4687], ["O", 0.9515, 0.4623, 0.501], ["Ti", 0.4878, 0.2889, 0.8205], ["Ti", 0.1541, 0.592, 0.7882], ["O", 0.8575, 0.3296, 0.7709], ["O", 0.5806, 0.5437, 0.6416], ["Ti", 0.5537, 0.89, 0.6042], ["Hf", 0.8677, 0.2248, 0.7106], ["Ti", 0.3932, 0.0043, 0.8421], ["O", 0.323, 0.3754, 0.8369], ["O", 0.7209, 0.0505, 0.9482], ["Ti", 0.1988, 0.0921, 0.6901], ["O", 0.5182, 0.74, 0.9485], ["O", 0.1498, 0.034, 0.888], ["Hf", 0.8928, 0.3524, 0.5488], ["O", 0.876, 0.36, 0.9953], ["O", 0.3815, 0.3751, 0.9893], ["O", 0.9403, 0.7325, 0.5719], ["O", 0.0518, 0.7181, 0.6705], ["O", 0.7126, 0.87, 0.7883], ["O", 0.0124, 0.2746, 0.8844], ["O", 0.2776, 0.2911, 0.5006], ["Ti", 0.2482, 0.4485, 0.8918], ["O", 0.4335, 0.7965, 0.5696], ["O", 0.0862, 0.2004, 0.806], ["O", 0.4244, 0.9749, 0.4931], ["Ti", 0.9589, 0.5537, 0.8678], ["Ti", 0.2267, 0.6168, 0.673], ["O", 0.6189, 0.1177, 0.4707], ["Ti", 0.1429, 0.1684, 0.9233], ["Ti", 0.3907, 0.3676, 0.536], ["O", 0.7095, 0.9066, 0.58], ["Ti", 0.6694, 0.4337, 0.8768], ["O", 0.3483, 0.8564, 0.8789], ["O", 0.7333, 0.4325, 0.9416], ["O", 0.4565, 0.9295, 0.7956], ["Ti", 0.9834, 0.6339, 0.616], ["O", 0.1268, 0.5211, 0.8541], ["O", 0.4407, 0.2979, 0.6718], ["Hf", 0.4596, 0.1524, 0.6311], ["O", 0.9211, 0.0094, 0.587], ["O", 0.1921, 0.4359, 0.7669], ["O", 0.3629, 0.5683, 0.891], ["O", 0.6189, 0.5817, 0.8829], ["Hf", 0.4711, 0.7019, 0.8859], ["O", 0.0078, 0.1062, 0.7243], ["O", 0.3585, 0.1618, 0.8171], ["O", 0.841, 0.4388, 0.8497], ["Ti", 0.0818, 0.3483, 0.6319], ["O", 0.4604, 0.7726, 0.7315], ["O", 0.444, 0.2657, 0.5781], ["O", 0.3731, 0.5411, 0.7019]]}, "definitions": "The barrier for holes is the channel's valence edge less the insulator's, and that for electrons is the insulator's conduction edge less the channel's. By our own rule, the glass's valence edge passes over one filled level for every 20 anions, which in oxides usually puts it 0.2 to 0.7 eV under the highest, and with nitrogen can put it further. Its conduction edge passes over up to as many empty levels that are spread over fewer than ten atoms.", "run_times": ["r²SCAN and HSE06 on the channel's crystal in our DFT code (8 atoms): 26 s on 16 vCPUs (Intel Xeon).", "melt, quench and vibrations of the glass with PET-MAD, 6 runs (102 atoms): 1,561 to 2,541 s each on 4 vCPUs (AMD EPYC).", "r²SCAN relaxation of the glass in our DFT code, 6 runs (102 atoms): 176 to 588 s each on 16 vCPUs (AMD EPYC).", "levels of the glass in our DFT code, once with HSE06 and twice with dielectric-dependent PBE0, 6 runs (102 atoms): 340 to 670 s each on 16 vCPUs (AMD EPYC).", "melt and quench of the insulator on the channel with PET-MAD, 10 runs (215 atoms): 969 to 2,404 s each on 16 vCPUs (AMD EPYC).", "r²SCAN relaxation of the stack in our DFT code, 10 runs (215 atoms): 167 to 380 s each on 16 vCPUs (AMD EPYC, Intel Xeon)."]}